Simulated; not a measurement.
{"formula": "Zn2TiO4", "space_group": "Imma", "property": "Seebeck coefficient against doping and temperature", "of": {"carriers": "holes"}, "method": {"name": "Boltzmann equation at a constant relaxation time, on r²SCAN's bands with spin–orbit coupling", "program": "The DFT code and BoltzTraP2 26.3.1", "known_error": "In our only tests with gaps over 1 eV in r²SCAN, on three oxides and TiCoSb, whose gaps reach 2.2 eV, it fell short of all 14 measured coefficients, typically by a third."}, "notes": ["BoltzTraP2 interpolated the bands from 133 k-points that symmetry leaves distinct, and misses further points near the edges by about 1 meV.", "Each mass is that of one parabolic band with as many holes and the same conductivity or Seebeck coefficient.", "The values without an axis are for grains of all orientations side by side.", "While one sign of carrier conducts, the coefficient depends on how the relaxation time changes with energy, and not on its length. The second set of values has scattering in proportion to the density of states, which in doped crystals missed measurements by more, nearly always falling short, and sometimes had the wrong sign.", "Doping only moves the Fermi level in the static crystal's bands, which is crude at 10²¹ per cm³. Phonon drag and polarons are left out, and whether the crystal can be so doped or so heated isn't calculated.", "The remaining notes are on the crystal's structure and ground state.", "The gap in r²SCAN is typically 20 to 30% too narrow, by our tests."], "caution": "Some of these results are doubtful; see the notes after them.", "values": {"net_doping_per_cm3": [1e+18, 1e+19, 1e+20, 1e+21], "seebeck_coefficient_microvolt_per_K": {"300 K": [563, 366, 180, 67], "600 K": [673, 476, 284, 135], "900 K": [750, 552, 357, 185]}, "seebeck_coefficient_with_scattering_by_density_of_states_microvolt_per_K": {"300 K": [504, 308, 127, 3], "600 K": [594, 396, 203, 43], "900 K": [656, 458, 262, 88]}, "seebeck_coefficient_by_axis_microvolt_per_K": {"a": {"300 K": [563, 366, 180, 58], "600 K": [662, 465, 271, 113], "900 K": [727, 529, 333, 156]}, "b": {"300 K": [564, 368, 185, 112], "600 K": [722, 525, 336, 198], "900 K": [815, 617, 422, 242]}, "c": {"300 K": [563, 366, 180, 62], "600 K": [671, 473, 281, 132], "900 K": [750, 552, 357, 187]}}, "conductivity_over_relaxation_time_1e18_per_ohm_m_s": {"300 K": [0.018, 0.18, 1.8, 13], "600 K": [0.015, 0.15, 1.5, 12], "900 K": [0.012, 0.12, 1.2, 11]}, "conductivity_over_relaxation_time_by_axis_1e18_per_ohm_m_s": {"a": {"300 K": [0.03, 0.3, 2.9, 21], "600 K": [0.024, 0.24, 2.3, 18], "900 K": [0.018, 0.18, 1.8, 14]}, "b": {"300 K": [0.0063, 0.063, 0.61, 5.8], "600 K": [0.0062, 0.062, 0.62, 6.7], "900 K": [0.0067, 0.067, 0.67, 7.1]}, "c": {"300 K": [0.018, 0.18, 1.7, 13], "600 K": [0.015, 0.15, 1.4, 11], "900 K": [0.012, 0.12, 1.2, 10]}}, "undoped_seebeck_coefficient_microvolt_per_K": {"900 K": -182}, "undoped_seebeck_coefficient_with_scattering_by_density_of_states_microvolt_per_K": {"900 K": -499}, "undoped_seebeck_coefficient_by_axis_microvolt_per_K": {"a": {"900 K": -77}, "b": {"900 K": -686}, "c": {"900 K": 408}}, "undoped_conductivity_over_relaxation_time_1e18_per_ohm_m_s": {"900 K": 5.9e-05}, "undoped_conductivity_over_relaxation_time_by_axis_1e18_per_ohm_m_s": {"a": {"900 K": 8.1e-05}, "b": {"900 K": 6e-05}, "c": {"900 K": 3.7e-05}}, "undoped_carriers_of_each_sign_per_cm3": {"900 K": 2000000000000000.0}, "fermi_level_below_the_valence_band_top_eV": {"300 K": [-0.1, -0.04, 0.03, 0.17], "600 K": [-0.27, -0.15, -0.03, 0.14], "900 K": [-0.47, -0.3, -0.11, 0.1]}, "conductivity_mass_in_electron_masses": {"300 K": [1.5, 1.6, 1.6, 2.2], "600 K": [1.9, 1.9, 1.9, 2.4], "900 K": [2.3, 2.3, 2.3, 2.7]}, "seebeck_mass_in_electron_masses": {"300 K": [1.7, 1.7, 1.7, 2.3], "600 K": [2.0, 2.0, 2.1, 2.6], "900 K": [2.4, 2.4, 2.5, 2.8]}, "highest_power_factor_over_relaxation_time_1e10_W_per_m_K2_s": {"300 K": 6.0, "600 K": 22, "900 K": 36}, "doping_at_that_power_factor_per_cm3": {"300 K": 2e+20, "600 K": 1e+21, "900 K": 1e+21}, "seebeck_coefficient_at_that_power_factor_microvolt_per_K": {"300 K": 138, "600 K": 135, "900 K": 185}, "gap_of_these_bands_eV": 1.86}, "structure": {"cell": {"a": 5.883, "b": 5.96, "c": 8.612}, "sites": [["Zn", "4c", 0.25, 0.25, 0.25], ["Zn", "4e", 0, 0.25, 0.6388], ["Ti", "4a", 0, 0, 0], ["O", "8h", 0, 0.0131, 0.2255], ["O", "8i", 0.2246, 0.25, 0.997]], "relaxed_in": "r²SCAN", "starting_structure": "a calculated one from the Materials Project"}, "ground_state": {"method": "r²SCAN", "program": "dft", "energy_above_hull_meV_per_atom": 31, "magnetic_order": "none"}, "notes_on_the_results": {"notes": ["The bands have a gap of 1.86 eV, against a gap of 1.86 eV without spin–orbit coupling.", "Within 0.3 eV of their top, the valence bands have maxima at the zone-boundary point k = (0, 0, 1) (one valley) and at the zone-boundary point k = (0, 0, 1) (one valley, 0.17 eV lower). Here k is in the reciprocal axes of the conventional cell. Valleys with a barrier of under 15 meV between them count as one.", "The undoped values hang on the gap, and the coefficient above all on the assumption that electrons and holes have the same relaxation time. At 900 K they hold only for a perfect crystal, since a real one's defects can outnumber so few carriers. At 900 K the coefficient can be tens of μV/K off, since the sums count no state over 18 kT from the Fermi level. At 300 and 600 K the gap is too wide for the sums to give them.", "The highest power factor is sought among the dopings of 10¹⁷ to 10²¹ per cm³ that give the coefficient the carriers' own sign, and leave the Fermi level within 0.5 eV of the gap. At 600 and 900 K it is still rising at one of those limits.", "The remaining notes are on the crystal's structure and ground state.", "Another structure of this formula, a measured one (COD 1544334) in space group P4_322, lies 19 meV per atom below the crystal."]}, "run_times": {"this_property": ["r²SCAN+SOC single point with band energies, 2 runs (14 atoms, 72 k-points): 11 s (bands at 48 k-points) and 26 s (bands at 125 k-points) on 16 vCPUs (AMD EPYC).", "BoltzTraP2, band interpolation and Boltzmann transport (14 atoms, 13 bands, 133 irreducible k-points): 9 s on 4 vCPUs (AMD EPYC).", "BoltzTraP2, band interpolation and search for valleys (14 atoms, 13 bands, 133 irreducible k-points): 3 s on 4 vCPUs (AMD EPYC).", "Together these used 11 vCPU-minutes."]}}